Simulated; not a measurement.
{"formula": "IrHBr4", "space_group": "C2/c", "property": "band gap", "method": {"name": "HSE06, without phonons or spin–orbit coupling, but for the values that name the coupling", "program": "dft", "known_error": "In our tests on nine compounds of Pd, Pt or Ir without moments, none an oxide, fluoride or chloride, HSE06 missed the measured gap by 0.3 eV on average, either way."}, "notes": ["If this gap lies between the filled and the empty d levels of Ir, excitations within that shell can absorb light far below it.", "HSE06's band edges were sought on its k-mesh, at points where the ground state's bands lie at or near their edges, and where its own levels pointed to a narrower gap. So a place that symmetry doesn't fix is usually taken from those bands, and is only rough.", "The change that spin–orbit coupling makes to the gap is from HSE06 made self-consistent with it.", "Coordinates of k are in the reciprocal axes of the conventional cell."], "structure": {"cell": {"a": 5.884, "b": 17.375, "c": 6.438, "beta": 95.07}, "sites": [["Ir", "4e", 0, 0.0517, 0.25], ["H", "4e", 0, 0.6477, 0.25], ["Br", "8f", 0.2322, 0.0492, 0.5932], ["Br", "8f", 0.2404, 0.1542, 0.1092]], "relaxed_in": "r²SCAN+rVV10", "starting_structure": "a calculated one from the Alexandria database"}, "values": {"band_gap_eV": 3.02, "gap_type": "indirect", "valence_top_at": "near k = (0.54, 0, −0.02)", "conduction_bottom_at": "zone-boundary point k = (0, 1, 0)", "least_direct_gap_eV": 3.13, "least_direct_gap_at": "near k = (0.33, 0, −0.33)", "band_gap_with_spin_orbit_eV": 2.95, "least_direct_gap_with_spin_orbit_eV": 3.03}, "ground_state": {"method": "r²SCAN+rVV10", "program": "dft", "energy_above_hull_meV_per_atom": 56, "band_gap_eV": 1.93, "band_gap_with_spin_orbit_eV": 1.86, "magnetic_order": "none"}, "run_times": {"this_property": ["HSE06 single point with band energies, 2 runs (12 atoms): 16 s (10 k-points, bands at 3 k-points) and 31 s (36 k-points, bands at 6 k-points) on 16 vCPUs (Intel Xeon).", "HSE06+SOC single point with band energies (12 atoms, 10 k-points, bands at 3 k-points): 80 s on 16 vCPUs (Intel Xeon).", "Together these used 34 vCPU-minutes."]}}